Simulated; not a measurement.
{"formula": "BeO", "crystal": "BeO", "space_group": "P6_3mc", "property": "the lattice thermal conductivity of a pure crystal", "method": {"programs": "VASP 6.6.1 for the forces, phono3py 4.13 for three-phonon scattering and the Boltzmann equation, FourPhonon 1.3 for four-phonon scattering, and our own scripts for the sum over the three lowest branches, isotope scattering (by Tamura's formula), relaxations and force constants", "steps": ["The pure crystal was relaxed in each method, at 0 K and with no thermal expansion. HSE06's was relaxed in r²SCAN with the hybrid's change in the forces and stress added, as found in a supercell of 72 atoms.", "Its harmonic force constants come from moving each atom by ±0.02 Å, in r²SCAN in a supercell of 192 atoms. HSE06's and PBEsol's are those, plus the method's own difference from r²SCAN in 72 atoms. Each supercell has one k-point, away from Γ, and a cutoff of 420 eV. The dipoles' long-range part has VASP's Born charges in PBEsol, and the electronic permittivity in r²SCAN from our DFT code. It's multiplied by 0.97 in HSE06 and 0.87 in PBEsol, as fitted to their distant force constants.", "Its third- and fourth-order constants were fitted to the forces in small, randomly shaken supercells, in r²SCAN and in PBEsol. HSE06 has no fit of its own. It takes r²SCAN's, with the third order multiplied by 1.06, the ratio of the two methods' cubic forces in one shaken supercell.", "The conductivity is the lattice's alone, with three-phonon, four-phonon and natural isotope scattering, and is a mean over directions unless one is named. Relaxation times were summed over a mesh of 10,625 wavevectors, except in the three lowest branches, which our own script summed over 6,000 distinct ones that crowd towards Γ. There the three- and four-phonon rates are interpolated, with the three-phonon ones near Γ calculated on meshes two and four times as fine. For longer waves than were calculated, both are taken to fall as the square of the frequency. What the full solution of the Boltzmann equation adds to the relaxation times' result was taken from a mesh of 2,025 wavevectors, and the tunnelling between branches was added."], "known_error": "Against measurements on 12 pure diamond, zincblende and wurtzite crystals at 300 K, the conductivity is typically off by 6% in r²SCAN, 7% in HSE06 and 8% in PBEsol, and ten are within 20% in every method. CdTe and ZnTe are 22 to 64% too high, though those samples conduct about a quarter less than handbooks give. No oxide, and no other structure, was among them. "}, "results": {"r²SCAN": {"mean_conductivity_W_per_m_K": {"200 K": 692, "300 K": 348, "400 K": 228, "600 K": 131}, "at_300_K_W_per_m_K": {"across c": 346, "along c": 353, "with no isotope scattering": 356, "with boundaries that limit free paths to 20 nm": 55.0, "with boundaries that limit free paths to 100 nm": 155, "with boundaries that limit free paths to 1000 nm": 291}, "below_which_10_50_and_90_percent_of_the_heat_is_carried_by_relaxation_times_at_300_K": {"frequency_THz": [2.9, 11, 16], "free_path_nm": [54, 87]}, "highest_phonon_THz": 32.6, "the_three_speeds_of_sound_averaged_over_directions_km_per_s": [7.11, 7.5, 12.1]}, "HSE06": {"mean_conductivity_W_per_m_K": {"200 K": 749, "300 K": 377, "400 K": 249, "600 K": 146}, "at_300_K_W_per_m_K": {"across c": 374, "along c": 385, "with no isotope scattering": 386, "with boundaries that limit free paths to 20 nm": 56.8, "with boundaries that limit free paths to 100 nm": 162, "with boundaries that limit free paths to 1000 nm": 312}, "below_which_10_50_and_90_percent_of_the_heat_is_carried_by_relaxation_times_at_300_K": {"frequency_THz": [2.8, 11, 16], "free_path_nm": [56, 92]}, "highest_phonon_THz": 33.0, "the_three_speeds_of_sound_averaged_over_directions_km_per_s": [7.13, 7.52, 12.3]}, "PBEsol": {"mean_conductivity_W_per_m_K": {"200 K": 738, "300 K": 366, "400 K": 241, "600 K": 140}, "at_300_K_W_per_m_K": {"across c": 362, "along c": 376, "with no isotope scattering": 374, "with boundaries that limit free paths to 20 nm": 55.7, "with boundaries that limit free paths to 100 nm": 158, "with boundaries that limit free paths to 1000 nm": 301}, "below_which_10_50_and_90_percent_of_the_heat_is_carried_by_relaxation_times_at_300_K": {"frequency_THz": [2.5, 10, 16], "free_path_nm": [54, 91]}, "highest_phonon_THz": 31.7, "the_three_speeds_of_sound_averaged_over_directions_km_per_s": [6.89, 7.3, 12.0]}}, "structure": {"cell_in_Å": {"r²SCAN": {"a": 2.693, "c": 4.374}, "HSE06": {"a": 2.684, "c": 4.36}, "PBEsol": {"a": 2.694, "c": 4.376}}, "sites_in_r²SCAN": [["Be", "2b", 0.3333, 0.6667, 0.0001], ["O", "2b", 0.3333, 0.6667, 0.3779]], "starting_structure": "a measured one from the Crystallography Open Database"}, "run_times": ["r²SCAN relaxation of the host in VASP (4 atoms): 41 s on 16 vCPUs (Intel Xeon).", "r²SCAN single point of the host's supercell in VASP, 10 runs (72 to 192 atoms): 25 to 171 s each on 32 vCPUs (AMD EPYC, Intel Xeon).", "r²SCAN force constants of the host in VASP, 4 runs (192 atoms): 467 to 634 s each on 32 vCPUs (AMD EPYC, Intel Xeon).", "the choice of shaken supercells: 2 s on 4 vCPUs (Intel Xeon).", "r²SCAN forces in a shaken supercell of the host in VASP, 54 runs (16 to 32 atoms): 23 to 286 s each on 16 vCPUs (AMD EPYC, Intel Xeon).", "PBEsol relaxation of the host in VASP (4 atoms): 17 s on 16 vCPUs (Intel Xeon).", "PBEsol Born charges of the host in VASP (4 atoms): 15 s on 32 vCPUs (AMD EPYC).", "the fit of the host's anharmonic force constants, 2 runs: 98 to 99 s each on 16 vCPUs (AMD EPYC).", "three-phonon and isotope scattering in phono3py, 3 runs: 561 to 795 s each on 16 vCPUs (AMD EPYC).", "four-phonon scattering in FourPhonon, 12 runs: 26 to 42 s each on 16 vCPUs (AMD EPYC, Intel Xeon).", "three-phonon scattering near Γ, on finer meshes, in phono3py, 15 runs: 141 to 472 s each on 16 vCPUs (AMD EPYC, Intel Xeon).", "the pure crystal's Boltzmann equation in phono3py, 3 runs: 113 to 173 s each on 16 vCPUs (AMD EPYC).", "HSE06 single point of the host's supercell in VASP, 20 runs (72 atoms): 44 to 115 s each on 32 vCPUs (AMD EPYC, Intel Xeon).", "r²SCAN relaxation of the host, with the hybrid's change in its forces and stress added, in VASP, 2 runs (4 atoms): 21 to 35 s each on 16 vCPUs (AMD EPYC, Intel Xeon).", "HSE06 force constants of the host in VASP, 4 runs (72 atoms): 213 to 296 s each on 32 vCPUs (AMD EPYC, Intel Xeon).", "r²SCAN force constants of the host in VASP, 4 runs (72 atoms): 165 to 387 s each on 16 vCPUs (AMD EPYC, Intel Xeon).", "PBEsol single point of the host's supercell in VASP, 3 runs (72 atoms): 18 to 20 s each on 32 vCPUs (AMD EPYC, Intel Xeon).", "PBEsol force constants of the host in VASP, 4 runs (72 atoms): 85 to 128 s each on 16 vCPUs (AMD EPYC, Intel Xeon).", "PBEsol forces in a shaken supercell of the host in VASP, 54 runs (16 to 32 atoms): 16 to 224 s each on 16 vCPUs (AMD EPYC, Intel Xeon)."]}